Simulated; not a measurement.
{"formula": "Ba3ZnRu2O9", "space_group": "P6_3/mmc", "property": "magnetocrystalline anisotropy and orbital moments", "method": {"name": "r²SCAN with spin–orbit coupling, in the projected form, by second variation", "program": "dft", "known_error": "On insulators with first-row d³ or high-spin d⁵ ions in our tests, it missed the measured anisotropy by up to 0.35 meV per magnetic atom. On eight of those in the DFT code, second variation missed by up to 0.13 meV, which was half of that crystal's measured value, and gave the wrong sign for one with a tiny anisotropy. r²SCAN has no unique form for spins that can tilt. On 60 random magnets with small cells, in the DFT code but with older PAW data and coarser k-meshes, the spin–orbit part in its multicollinear form, which we trust less, differed from the projected form's by a median of 21%, and had the other sign for 6. In the projected form, second variation came within 10% of self-consistent runs for 56 of the 58 of those that had both."}, "notes": ["With 4d and 5d ions we have set three insulators against measurements, whose sizes are uncertain by a factor of two or three. For SrRu₂O₆ and NaOsO₃ r²SCAN gave the measured easy axis, but a smaller size, by up to about five times, or fifteen with canting left out. For (NH₄)₂ReF₆, with rubidium standing in for its ammonium, it gave about twice the size that a powder's susceptibility suggests, and the other sign.", "The anisotropy is for 0 K, and includes the dipolar energy. We haven't tested the orbital moments against measurements.", "An element's sites are numbered as they come in the structure.", "The remaining notes are on the crystal's structure and ground state.", "r²SCAN can choose the wrong magnetic order, or give one to a crystal that really has none."], "caution": "Some of these results are doubtful; see the notes after them.", "structure": {"cell": {"a": 5.779, "c": 14.187}, "sites": [["Ba", "2b", 0, 0, 0.25], ["Ba", "4f", "1/3", "2/3", 0.0898], ["Zn", "2a", 0, 0, 0], ["Ru", "4f", "1/3", "2/3", 0.654], ["O", "6h", 0.5164, 0.0328, 0.25], ["O", "12k", 0.1716, 0.3432, 0.5838]], "relaxed_in": "r²SCAN", "starting_structure": "a calculated one from the Materials Project"}, "values": {"anisotropy_constant_MJ_per_m3": 0.084, "anisotropy_energy_meV_per_magnetic_atom": 0.054, "easy_axis": "c", "direction_is_clear_of_the_known_error": false, "orbital_moments_μB": {"spins along c": {"Ru": -0.012, "O2": 0.006}, "spins along a": {"Ru": -0.013, "O2": 0.005}}}, "ground_state": {"method": "r²SCAN", "program": "dft", "energy_above_hull_meV_per_atom": 0, "magnetic_order": "antiferromagnetic"}, "notes_on_the_results": {"notes": ["In the calculated order, spins are opposed in all of the Ru–Ru pairs at 2.72 Å. The real crystal's pattern can be another.", "Spin–orbit coupling is added to the collinear state by second variation. In r²SCAN the spin moments within atomic spheres are Ru ±1.41, O2 ±0.20 μB. Without spin–orbit coupling, and on a rough k-mesh, the gap is about 1.4 eV.", "The easy axis comes out as c. Spins at right angles to it, along a, cost 0.054 meV per magnetic atom more, so K = 0.084 MJ/m³. In our tests on insulators semilocal functionals have missed by as much as this K, so which direction is easiest is in some doubt.", "In meV per magnetic atom, the energy along a less that along c is made of +0.081 from spin–orbit coupling in second variation and −0.027 from the dipolar fields between the atoms (without a sample's shape). Half the change in each element's spin–orbit energy is Ba +0.008, Zn −0.016, Ru +0.053, O +0.021. That splits what two elements cause together equally between them, and would add up to the first part if second order were exact.", "Orbital moments are means over a site's atoms, projected on orthogonalised (Löwdin) atomic orbitals, in second variation, and positive where parallel to the atom's spin.", "The dipolar part is summed over the spin density of the run without spin–orbit coupling. It leaves out each atom's field on itself, taking an atom to be all the points that lie nearest to it. With touching spheres as the atoms, it would be −0.028 meV per magnetic atom, in place of −0.027.", "In its projected form, r²SCAN sees the spin density only along the direction that is being tested, so a tilt of the spins away from that direction has no exchange field.", "The finest k-mesh has 256 points, with a smearing of 0.05 eV. The directions are compared by their free energies at that smearing. The PAW data and the cutoff, of 594 eV, are the defaults of the DFT code.", "The remaining notes are on the crystal's structure and ground state.", "Against the structure on which the magnetic orders were first compared, the lowest one's relaxation strains the crystal by up to 1.9% and shifts atoms by up to 0.11 Å.", "Without a U, the gap in r²SCAN of a compound with moments on an open d shell can be several times too narrow.", "The ground state leaves out spin–orbit coupling, which is strong on Ru, and can change or remove the moments, and with them the order and any gap."]}, "run_times": {"this_property": ["r²SCAN single point (30 atoms, 32 k-points, spin-polarised): 13 s on 8 vCPUs (Intel Xeon).", "NumPy and SciPy, dipolar sum over the spin density: 17 s on 8 vCPUs (Intel Xeon).", "r²SCAN single point with force-theorem magnetic anisotropy, continued from the converged state, 2 runs (30 atoms, 32 k-points, spin-polarised): 42 s and 1.9 min (256-point k-mesh for the non-self-consistent bands) on 8 vCPUs (Intel Xeon).", "Together these used 25 vCPU-minutes."]}}